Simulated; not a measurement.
{"formula": "Rb2CaNpTe4", "space_group": "P2/m", "property": "magnetic ground state among collinear orders", "method": {"name": "r²SCAN+rVV10", "program": "dft", "known_error": "On compounds of Ce, Yb and the actinides in our tests, it told rightly whether a magnet has a net moment or is an antiferromagnet in 29 of 41, and gave moments to 30 of 43 that have no magnetic order."}, "notes": ["The moments are spins alone, and a site's is that within a sphere whose radius is about 0.4 of its atom's shortest bond.", "A label such as Te1 counts that element's sites, in the structure's order.", "The values with spin–orbit coupling rest on a further run, with no atom moved and the spins started along c. All the others leave it out. A small change in an actinide's spin doesn't show that the coupling matters little.", "A partly filled 5f shell has several states in r²SCAN, and a calculation can end in one that is up to 0.1 eV per atom above the lowest, with another gap and another ranking of the magnetic orders.", "The moments on neptunium are the spins alone, without the orbital moment, which opposes the spin and is usually as large or larger. The real moments on neptunium, and their order, may be quite different, or they may vanish.", "The ground state's two gaps alone don't show whether spin–orbit coupling has inverted the bands."], "caution": "Some of these results are doubtful; see the notes after them.", "values": {"magnetic_order": "antiferromagnetic", "kind_of_order_is_decided_in_this_method": true, "net_moment_μB_per_formula_unit": 0.0, "site_moments_μB": {"Np": [3.29, -3.29], "Te1": [0.07, -0.07], "Te2": [0.08, -0.08]}, "with_spin_orbit": {"sizes_of_spin_moments_μB": {"Np": 3.11}}, "without_it_on_the_same_k_points": {"sizes_of_spin_moments_μB": {"Np": 3.29}}, "list_of_orders": [{"order": "the ground state's order (spins opposed in none of the Np–Np pairs at 4.57 Å, none at 7.97 Å and all at 8.72 Å)", "energy_meV_per_magnetic_atom": -1.0}, {"order": "spins opposed in none of the Np–Np pairs at 4.57 Å, half at 7.97 Å and all at 8.72 Å", "energy_meV_per_magnetic_atom": -0.4}, {"order": "parallel spins", "energy_meV_per_magnetic_atom": 0}, {"order": "spins opposed in none of the Np–Np pairs at 4.57 Å, half at 7.97 Å and half at 8.72 Å", "energy_meV_per_magnetic_atom": 0.1}, {"order": "spins opposed in all of the Np–Np pairs at 4.57 Å, all at 7.97 Å and none at 8.72 Å", "energy_meV_per_magnetic_atom": 4.7}]}, "structure": {"cell": {"a": 7.965, "b": 4.566, "c": 8.723, "beta": 107.03}, "sites": [["Rb", "1a", 0, 0, 0], ["Rb", "1e", 0.5, 0.5, 0], ["Ca", "1f", 0, 0.5, 0.5], ["Np", "1g", 0.5, 0, 0.5], ["Te", "2m", 0.2465, 0, 0.7013], ["Te", "2n", 0.2738, 0.5, 0.2994]], "relaxed_in": "r²SCAN+rVV10", "starting_structure": "a calculated one from the Alexandria database"}, "ground_state": {"method": "r²SCAN+rVV10", "program": "dft", "energy_above_hull_meV_per_atom": 40}, "notes_on_the_results": {"notes": ["By their coarse meshes of k-points, the list's energies can be several meV off.", "Spins are parallel out to 7.97 Å, and opposed in all of the Np–Np pairs at 8.72 Å and in none at 9.13 Å. The spins form alternating (001) layers, 8.3 Å apart.", "This is the lowest state found from 12 collinear starts. The list's distances and energies, per Np, are from rougher runs with fewer k-points, on the structure relaxed from parallel spins. With the full k-points, and relaxed only where that promised a gain, this state lies 1.1 meV per Np below parallel spins. Relaxing this order promised next to no gain, so its structure is the one to which the parallel start relaxed. The list leaves out further states, from +0.4 up.", "In r²SCAN+rVV10, a gap as narrow as this crystal's is often half the real one, or less."]}}